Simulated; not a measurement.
{"formula": "Rb5OIBr2", "space_group": "Immm", "property": "relaxed structure and formation energy", "method": {"name": "r²SCAN+rVV10", "program": "dft"}, "notes": ["A learned potential took the relaxation's first steps, and DFT finished it. No distortion of lower symmetry was looked for, except any that an order of spins or orbitals brings, so the crystal may be unstable against one.", "The values with spin–orbit coupling rest on a further run, with no atom moved. All the others leave it out.", "The hull is built from a list of measured and predicted phases of these elements, in the same method. Most of those were relaxed by a learned potential and then loosely by DFT, which in a few left the potential's cell as it was.", "A label such as Rb1 counts that element's sites, in the structure's order.", "The formation energy is relative to bcc Rb, O₂ molecules, solid I₂ and solid Br₂.", "Our list of phases has no other structure of this formula, so none was compared.", "The gap in r²SCAN+rVV10 is typically 20 to 30% too narrow, by our tests."], "values": {"formation_energy_eV_per_atom": -1.65, "energy_above_hull_meV_per_atom": 14, "cohesive_energy_eV_per_atom": 2.92, "band_gap_eV": 1.19, "gap_is_direct": true, "least_direct_gap_eV": 1.19, "density_g_per_cm3": 3.55, "volume_Å3_per_atom": 37.94, "magnetic_order": "none", "formation_energy_with_spin_orbit_eV_per_atom": -1.646, "band_gap_with_spin_orbit_eV": 1.19, "least_direct_gap_with_spin_orbit_eV": 1.19, "dimensions_of_bonding": 3, "is_polar": false, "nearest_neighbours_Å": {"Rb–O": 2.68, "Rb–Br": 3.38, "Rb–I": 3.92}, "neighbours": {"Rb1": "2 O at 2.68 Å (180° apart), 2 Br at 3.38 Å, 8 Rb at 3.81 Å and 2 I at 3.92 Å [RbO₂Br₂I₂ octahedron]", "Rb2": "1 O at 2.71 Å, 3 Br (1 at 3.45 and 2 at 3.54 Å), 3 Rb (1 at 3.68 and 2 at 3.81 Å) and 2 I at 3.93 Å [RbOBr₃I₂ octahedron, angles 86 to 98°]", "O": "6 Rb (2 at 2.68 and 4 at 2.71 Å)", "I": "10 Rb (2 at 3.92 and 8 at 3.93 Å)", "Br": "7 Rb (1 at 3.38, 2 at 3.45 and 4 at 3.54 Å)"}, "lowest_mixture_of_other_formulas": [{"formula": "Rb6OBr4", "space_group": "R-3c", "share_of_atoms": 0.611, "formation_energy_eV_per_atom": -1.77, "structure_is_from": "the Materials Project"}, {"formula": "Rb4OI2", "space_group": "I4/mmm", "share_of_atoms": 0.389, "formation_energy_eV_per_atom": -1.497, "structure_is_from": "the Materials Project"}], "energy_above_that_mixture_meV_per_atom": 14}, "structure": {"cell": {"a": 5.365, "b": 7.845, "c": 16.227}, "sites": [["Rb", "2a", 0, 0, 0], ["Rb", "8l", 0, 0.2652, 0.3777], ["O", "2b", 0, 0.5, 0.5], ["I", "2d", 0.5, 0, 0.5], ["Br", "4i", 0, 0, 0.2085]], "relaxed_in": "r²SCAN+rVV10", "before_relaxation": {"source": "a calculated one from the Alexandria database", "space_group": "Immm", "cell": {"a": 5.509, "b": 8.186, "c": 16.491}, "sites": [["Rb", "2a", 0, 0, 0], ["Rb", "8l", 0, 0.2693, 0.3775], ["O", "2b", 0, 0.5, 0.5], ["I", "2d", 0.5, 0, 0.5], ["Br", "4i", 0, 0, 0.2099]]}}, "notes_on_the_results": {"notes": ["No moments survive from a start with parallel spins.", "The band gap is direct, at Γ."], "on_the_method": {"known_error": "On compounds with a large volume per atom in our tests, it missed measured formation enthalpies by 0.06 eV per atom and volumes by 1.7% on average. Its competing phases and elements may have used any of our builds. Put on one zero, their energies agreed within 0.13 meV per atom in nine of ten, but about one magnetic run in fifty ended in another state."}}, "run_times": {"relaxation_and_ground_state": ["The learned potential PET-MAD, first guess at the structure, which DFT may not use (9 atoms): 9 s on 4 vCPUs (AMD EPYC).", "r²SCAN+rVV10 single point, 2 runs (9 atoms): 8 s (16 k-points) and 18 s (24 k-points, spin-polarised) on 4 vCPUs (Intel Xeon).", "r²SCAN+rVV10 relaxation (9 atoms, 24 k-points, 6 steps): 25 s on 4 vCPUs (Intel Xeon).", "r²SCAN+rVV10 relaxation (9 atoms, 135 k-points, 2 steps): 7 s on 16 vCPUs (Intel Xeon).", "r²SCAN+rVV10 single point with band energies (9 atoms, 24 k-points, bands at 47 k-points): 8 s on 16 vCPUs (Intel Xeon).", "r²SCAN+rVV10 single point with band energies (9 atoms, 24 k-points, bands at 4 k-points): 13 s on 4 vCPUs (Intel Xeon).", "r²SCAN+rVV10+SOC single point with band energies (9 atoms, 16 k-points, bands at 9 k-points): 10 s on 16 vCPUs (Intel Xeon).", "Together these used 12 vCPU-minutes."]}}